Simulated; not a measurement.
{"guest": "Ge", "face": "Cu(110)", "about": "Ge in place of Cu, from the face inwards. That bears on whether it gathers at the face of a growing film of Cu, or is buried in it.", "method": "Plane-wave PAW DFT in VASP 6.6.1, with its usual datasets at 450 eV. rev-vdW-DF2 made the structures, from the proposals of the learned potential PET-MAD. RPBE, BEEF-vdW and r²SCAN+rVV10 are single points on those, with all lengths scaled to each one's own lattice. The face is an ideal one, in a small cell with no other defect, and energies are electronic unless they say otherwise. The slab is Cu54, 10.1 Å thick with its lowest 18 atoms held, in a cell of 0.55 nm² by 23.7 Å. Its k-mesh is 3×3 for structures and 7×7 for energies, which are extrapolated from a Gaussian smearing of 0.2 eV, and have a dipole correction. The slab's runs have no spin, and each state was tested for a magnet from one start in rev-vdW-DF2. Against rev-vdW-DF2's, lengths are +2.0% in RPBE, +1.6% in BEEF-vdW, -1.0% in r²SCAN+rVV10. The guest is counted from solid Ge, and the atom that it replaces from solid Cu.", "search": "One Cu atom was replaced in each of 4 of its planes. At each site, PET-MAD relaxed 32 starts up to 1.5 Å off the site, and DFT the lowest one or two that stayed within 2.4 Å of it and left the other atoms on theirs. Any structure in which whole planes of the film had slid was set aside, even if lower, since these values are for the unfaulted film. The guest may be lower between the atoms, on top of the face, or where a neighbour has filled the site, none of which is sought here, and nor is any barrier.", "known_errors": ["Our check against measurements, mostly quoted ones, had only lone atoms in pure metals, with no halogen and only two on a lattice site. It added the interstitials' zero-point energies. For the deepest H's energy against the enthalpy of solution in the bulk, in 14 cases (H), rev-vdW-DF2 was off by a mean 0.11 eV (24% of their mean size), and by 21% in the changes between them, which met our mark. The first figure is 42% in RPBE, 52% in BEEF-vdW and 23% in r²SCAN+rVV10. For the face's state against the deepest, beside the enthalpy of segregation, in 15 cases (C, S, Si and H), rev-vdW-DF2 was off by a mean 0.29 eV (23% of their mean size), and by 56% in the changes between them, which missed our mark. The first figure is 25% in RPBE, 25% in BEEF-vdW and 30% in r²SCAN+rVV10. Those on a lattice site were off by 0.70 eV (50%) and 0.75 eV (79%), against measurements that we had marked beforehand as weak.", "In random samples, the differences between a case's states and tops moved by a mean 0.01 eV (1% of their mean size) and at most 0.10 eV, in 174 cases, with two more k-points each way in rev-vdW-DF2. Lone atoms' formation energies then moved by a mean 0.01 eV (1% of their mean size) and at most 0.14 eV, in 171 cases. The Bader charges' grid wasn't tested.", "Our DFT code, a second code with its own datasets, differed on the energies between states and tops by a mean 0.02 eV (1% of their mean size) and at most 0.14 eV, in 122 cases, and in r²SCAN+rVV10 by a mean 0.02 eV (1% of their mean size) and at most 0.15 eV, in 122 cases. It didn't repeat the formation energies.", "On lattice sites, a larger slab moved those differences in rev-vdW-DF2 by a mean 0.11 eV (13% of their mean size) and at most 0.53 eV, in 18 cases, and the formation energies by a mean 0.09 eV (5% of their mean size) and at most 0.59 eV, in 20 cases.", "Between the atoms, a larger slab moved those differences in rev-vdW-DF2 by a mean 0.08 eV (4% of their mean size) and at most 0.37 eV, in 9 cases, and the formation energies by a mean 0.05 eV (4% of their mean size) and at most 0.20 eV, in 9 cases.", "With three times the starts, on the same potential, 1 of 119 states and 1 of 15 tops were new or over 0.05 eV lower."], "sites": [{"site_under_the_outermost_atoms_Å": 0.0, "the_guest_lies": "in the site", "formation_energy_eV": {"rev-vdW-DF2": -0.73, "RPBE": -0.6, "BEEF-vdW": -0.58, "r²SCAN+rVV10": -0.83, "range": "0.25 eV, 36% of their mean size", "signs": "agree"}, "energy_over_that_at_3.7_Å_eV": {"rev-vdW-DF2": -0.79, "RPBE": -0.66, "BEEF-vdW": -0.67, "r²SCAN+rVV10": -0.86, "range": "0.20 eV, 27% of their mean size", "signs": "agree"}, "in_rev-vdW-DF2": {"move_off_the_site_Å": 0.19, "height_over_the_clean_face's_outermost_atoms_Å": 0.19, "nearest_neighbours_Å": {"Cu": [2.55, 2.55, 2.57, 2.57, 2.58, 2.58, 2.66]}, "bader_charge_e": 0.03, "largest_move_of_a_film_atom_Å": 0.04, "it_and_its_neighbours_Å": "Ge 0.00 0.00 0.19; Cu -0.85 2.40 0.04; Cu 0.85 -2.40 0.04; Cu 1.27 1.80 -1.14; Cu -1.27 -1.80 -1.14; Cu 2.12 -0.59 -1.14; Cu -2.12 0.59 -1.14; Cu 0.00 0.00 -2.47"}}, {"site_under_the_outermost_atoms_Å": 1.2, "the_guest_lies": "in the site", "formation_energy_eV": {"rev-vdW-DF2": -0.19, "RPBE": -0.14, "BEEF-vdW": -0.1, "r²SCAN+rVV10": -0.25, "range": "0.15 eV, 88% of their mean size", "signs": "agree"}, "energy_over_that_at_3.7_Å_eV": {"rev-vdW-DF2": -0.25, "RPBE": -0.21, "BEEF-vdW": -0.18, "r²SCAN+rVV10": -0.28, "range": "0.10 eV, 43% of their mean size", "signs": "agree"}, "in_rev-vdW-DF2": {"move_off_the_site_Å": 0.34, "height_over_the_clean_face's_outermost_atoms_Å": -0.82, "nearest_neighbours_Å": {"Cu": [2.46, 2.46, 2.47, 2.47, 2.57, 2.57, 2.75, 2.76, 2.76, 2.76, 2.89]}, "bader_charge_e": 0.04, "largest_move_of_a_film_atom_Å": 0.13, "it_and_its_neighbours_Å": "Ge 0.00 0.00 -0.82; Cu 1.37 1.86 0.04; Cu -1.37 -1.86 0.04; Cu -2.25 0.57 0.04; Cu 2.25 -0.57 0.04; Cu 0.86 -2.41 -1.10; Cu -0.86 2.41 -1.10; Cu -1.26 -1.80 -2.48; Cu 2.11 -0.61 -2.48; Cu 1.26 1.81 -2.48; Cu -2.11 0.61 -2.48; Cu 0.00 0.00 -3.71"}}, {"site_under_the_outermost_atoms_Å": 2.5, "the_guest_lies": "in the site", "formation_energy_eV": {"rev-vdW-DF2": 0.09, "RPBE": 0.1, "BEEF-vdW": 0.13, "r²SCAN+rVV10": 0.06, "range": "0.07 eV, of values near zero", "signs": "agree"}, "energy_over_that_at_3.7_Å_eV": {"rev-vdW-DF2": 0.03, "RPBE": 0.03, "BEEF-vdW": 0.05, "r²SCAN+rVV10": 0.03, "range": "0.02 eV, of values near zero", "signs": "too near zero to tell"}, "in_rev-vdW-DF2": {"move_off_the_site_Å": 0.01, "height_over_the_clean_face's_outermost_atoms_Å": -2.48, "nearest_neighbours_Å": {"Cu": [2.54, 2.56, 2.56, 2.56, 2.56, 2.56, 2.57, 2.57, 2.61, 2.61, 2.61, 2.61]}, "bader_charge_e": 0.06, "largest_move_of_a_film_atom_Å": 0.05, "it_and_its_neighbours_Å": "Ge 0.00 0.00 -2.48; Cu 0.00 0.00 0.05; Cu -1.29 -1.82 -3.74; Cu 1.29 1.82 -3.74; Cu 2.14 -0.61 -3.74; Cu -2.14 0.61 -3.74; Cu 0.00 0.00 -5.04; Cu 0.85 -2.42 -2.46; Cu -0.85 2.42 -2.46; Cu 2.13 -0.61 -1.11; Cu -2.13 0.61 -1.11; Cu -1.28 -1.82 -1.11; Cu 1.28 1.82 -1.11"}}, {"site_under_the_outermost_atoms_Å": 3.7, "the_guest_lies": "in the site", "formation_energy_eV": {"rev-vdW-DF2": 0.06, "RPBE": 0.06, "BEEF-vdW": 0.09, "r²SCAN+rVV10": 0.03, "range": "0.06 eV, of values near zero", "signs": "too near zero to tell"}, "in_rev-vdW-DF2": {"move_off_the_site_Å": 0.02, "height_over_the_clean_face's_outermost_atoms_Å": -3.72, "nearest_neighbours_Å": {"Cu": [2.56, 2.56, 2.56, 2.56, 2.57, 2.57, 2.58, 2.58, 2.58, 2.58, 2.59, 2.65]}, "bader_charge_e": 0.03, "largest_move_of_a_film_atom_Å": 0.09, "it_and_its_neighbours_Å": "Ge 0.00 0.00 -3.72; Cu 2.14 -0.61 -2.45; Cu -2.14 0.61 -2.45; Cu 1.28 1.81 -2.45; Cu -1.28 -1.81 -2.45; Cu 0.85 -2.42 -3.73; Cu -0.86 2.42 -3.73; Cu 2.14 -0.61 -5.03; Cu -2.14 0.61 -5.03; Cu -1.29 -1.82 -5.03; Cu 1.29 1.82 -5.03; Cu 0.00 0.00 -6.31; Cu 0.00 0.00 -1.07"}}], "run_times": ["rev-vdW-DF2 single points on a crystal at several volumes in VASP, 2 runs (1 to 2 atoms): 406 to 756 s each on 16 vCPUs (AMD EPYC).", "RPBE single points on a crystal at several volumes in VASP, 2 runs (1 to 2 atoms): 24 to 40 s each on 16 vCPUs (AMD EPYC).", "BEEF-vdW single points on a crystal at several volumes in VASP, 2 runs (1 to 2 atoms): 333 to 414 s each on 16 vCPUs (AMD EPYC).", "r²SCAN+rVV10 single points on a crystal at several volumes in VASP, 2 runs (1 to 2 atoms): 81 to 207 s each on 16 vCPUs (AMD EPYC).", "a search with the learned potential PET-MAD, 5 runs (54 atoms): 38 to 56 s each on 16 vCPUs (AMD EPYC, Intel Xeon).", "rev-vdW-DF2 relaxation of a slab in VASP, with the learned potential PET-MAD choosing the steps, 7 runs (54 atoms): 384 to 746 s each on 16 vCPUs (AMD EPYC, Intel Xeon).", "rev-vdW-DF2 single point on a slab in VASP, with Bader's charges by critic2, 6 runs (54 atoms): 875 to 1,423 s each on 16 vCPUs (AMD EPYC, Intel Xeon).", "RPBE, BEEF-vdW and r²SCAN+rVV10 single points on a slab in VASP, 5 runs (54 atoms): 4,784 to 7,952 s each on 16 vCPUs (AMD EPYC, Intel Xeon).", "rev-vdW-DF2 test for spin in VASP, 5 runs (54 atoms): 899 to 2,033 s each on 16 vCPUs (AMD EPYC, Intel Xeon)."]}